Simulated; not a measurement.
{"formula": "Zn2In2S5", "space_group": "P6_3mc", "property": "spontaneous polarisation and its reversal", "method": {"name": "r²SCAN+rVV10, by the Berry phase along a path from a relaxed non-polar structure, at 0 K", "program": "The DFT code, with our own scripts for that structure, the path, the branch and the barrier", "known_error": "In our tests on 22 ferroelectric phases, the polarisation at 0 K was typically 28% from the one measured at finite temperature and usually too high, by half or more in all five with barriers under 5 meV per atom. At worst it was 6.6 times the measured one in SrBi₂Ta₂O₉ and 3.5 times in Sn₂P₂S₆, or 1.9 and 2.3 times other published values, which we took up only after seeing those misses. No measurement tests the barrier or the field."}, "notes": ["The polarisation is the change from the reference, a non-polar structure halfway to the reversed crystal, on the one branch that the Berry phase follows over 5 points of a path from there to the crystal, which are interpolated and not relaxed. It is the charge that this route carries, and one that moves other atoms, or turns whole molecules, can give another size or the opposite sign.", "The reference was relaxed with its symmetry held, and is given with its own axes, origin and order of sites.", "The shifts of the crystal's sites run from the reference to the crystal, and are measured from the mean of the S atoms.", "The reference is the top of the path. Another route could be easier.", "The ideal field comes from the path's steepest slope of the energy against the polarisation, with the whole crystal turning over at once. Real crystals switch at far lower fields, by moving the walls between domains, if they don't break down first.", "The search went on to far references, which take a large shear, or a shift of over 1.2 Å for some atom or 0.56 Å as a root mean square.", "Of five far references that were found, DFT was given only the one that a learned potential, PET-OMat, chose after relaxing each itself. No value here is the potential's."], "caution": "The crystal's structure or ground state is in some doubt; see the notes after the results.", "structure": {"cell": {"a": 3.864, "c": 30.315}, "sites": [["Zn", "2b", "1/3", "2/3", 0], ["Zn", "2b", "1/3", "2/3", 0.2538], ["In", "2a", 0, 0, 0.3763], ["In", "2b", "1/3", "2/3", 0.6433], ["S", "2b", "1/3", "2/3", 0.1096], ["S", "2b", "1/3", "2/3", 0.3273], ["S", "2b", "1/3", "2/3", 0.5207], ["S", "2b", "1/3", "2/3", 0.7255], ["S", "2b", "1/3", "2/3", 0.919]], "relaxed_in": "r²SCAN+rVV10", "starting_structure": "a calculated one from the Materials Project"}, "values": {"spontaneous_polarisation_μC_per_cm2": 28.1, "switching_barrier_upper_bound_meV_per_atom": 45.2, "polar_well_depth_upper_bound_meV_per_atom": 45.2, "ideal_switching_field_upper_bound_MV_per_cm": 23.5, "its_components_along_the_axes_μC_per_cm2": {"c": 28.1}, "quanta_between_branches_μC_per_cm2": {"c": 124}, "shifts_along_the_polarisation_Å": {"Zn1": -0.03, "Zn2": 0.42, "In1": 0.18, "In2": 0.69, "S1": -0.33, "S2": 0.12, "S3": -0.1, "S4": 0.27, "S5": 0.05}, "reference_band_gap_eV": 1.35, "reference_energy_above_the_crystal_meV_per_atom": 45.2, "reference_structure": {"space_group": "P6_3/mmc", "cell": {"a": 4.043, "c": 27.889}, "sites": [["Zn", "4f", "1/3", "2/3", 0.6304], ["In", "2a", 0, 0, 0], ["In", "2c", "1/3", "2/3", 0.25], ["S", "2d", "1/3", "2/3", 0.75], ["S", "4f", "1/3", "2/3", 0.1536], ["S", "4f", "1/3", "2/3", 0.5471]]}}, "ground_state": {"method": "r²SCAN+rVV10", "program": "dft", "energy_above_hull_meV_per_atom": 85, "magnetic_order": "none"}, "notes_on_the_results": {"notes": ["The path has a gap at every point that was calculated.", "A far one, in space group P6_3/mmc, lies 53.4 meV per atom above the crystal. It gives no polarisation, since on the way to it the gap closes, or falls under 0.15 eV, in r²SCAN+rVV10 (whose gaps are usually too narrow).", "The remaining notes are on the crystal's structure and ground state.", "In r²SCAN+rVV10, a gap as narrow as this crystal's is often half the real one, or less."]}, "run_times": {"this_property": ["r²SCAN+rVV10 relaxation, 5 runs (18 atoms): from 10 s (98 k-points, 2 steps) to 28 s (64 k-points, 12 steps) on 16 vCPUs (AMD EPYC), summing to 77 s.", "r²SCAN+rVV10 single point (18 atoms, 162 k-points): 19 s on 4 vCPUs (AMD EPYC).", "r²SCAN+rVV10 single point with band energies, 3 runs (18 atoms, 36 k-points): from 9 s (bands at 32 k-points) to 13 s (bands at 53 k-points) on 16 vCPUs (AMD EPYC), summing to 34 s.", "r²SCAN+rVV10 single point with band energies (18 atoms, 36 k-points, bands at 3 k-points): 8 s on 4 vCPUs (AMD EPYC).", "r²SCAN+rVV10 single point with Berry-phase polarisation, 5 runs (18 atoms, 128 k-points): 87 s to 2.5 min each on 4 vCPUs (AMD EPYC), summing to 10 min.", "r²SCAN+rVV10 single point with Berry-phase polarisation, 6 runs (18 atoms, 128 k-points): 85 s to 2.8 min each on 16 vCPUs (AMD EPYC), summing to 11 min.", "The learned potential PET-OMat, screening of polarisation-switching paths (18 atoms, 5 paths): 34 s on 4 vCPUs (AMD EPYC).", "r²SCAN+rVV10 single point with Berry-phase polarisation, stopped by an error, 3 runs (18 atoms, 128 k-points): 2.4 to 3.6 min each on 16 vCPUs (AMD EPYC), summing to 8.5 min.", "Together these used 6.3 vCPU-hours."]}}